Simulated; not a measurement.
{"formula": "Ag2AuAsTe4", "space_group": "P2/m", "property": "band gap", "method": {"name": "HSE06, without phonons or spin–orbit coupling, but for the values that name the coupling", "program": "dft", "known_error": "In our tests HSE06 closed several narrow gaps, of up to 0.3 eV, and an optical one of 0.75 eV. A zero can also be false where the real crystal has a lower symmetry."}, "notes": ["The calculation keeps the crystal's symmetry, so it could miss a gap that needs orbitals or charges to order, or atoms to pair."], "structure": {"cell": {"a": 7.258, "b": 4.078, "c": 7.296, "beta": 110.95}, "sites": [["Ag", "1a", 0, 0, 0], ["Ag", "1e", 0.5, 0.5, 0], ["Au", "1f", 0, 0.5, 0.5], ["As", "1g", 0.5, 0, 0.5], ["Te", "2m", 0.2247, 0, 0.7138], ["Te", "2n", 0.2761, 0.5, 0.227]], "relaxed_in": "r²SCAN+rVV10", "starting_structure": "a calculated one from the Alexandria database"}, "values": {"band_gap_eV": 0.0, "band_gap_with_spin_orbit_eV": 0.0}, "ground_state": {"method": "r²SCAN+rVV10", "program": "dft", "energy_above_hull_meV_per_atom": 39, "band_gap_eV": 0.0, "band_gap_with_spin_orbit_eV": 0.0, "magnetic_order": "none"}, "notes_on_the_results": {"notes": ["When HSE06 is made self-consistent with spin–orbit coupling, there is still no gap."]}, "run_times": {"this_property": ["HSE06 single point with band energies (8 atoms, 80 k-points, bands at 12 k-points): 34 s on 16 vCPUs (AMD EPYC).", "HSE06 single point (8 atoms, 80 k-points): 24 s on 16 vCPUs (AMD EPYC).", "r²SCAN+SOC single point with band energies (8 atoms, 140 k-points, with a search for the band edges over many further k-points): 18 s on 16 vCPUs (AMD EPYC).", "HSE06+SOC single point with band energies (8 atoms, 80 k-points, bands at 3 k-points): 2.3 min on 32 vCPUs (AMD EPYC).", "r²SCAN single point (8 atoms, 54 k-points): 10 s on 4 vCPUs (AMD EPYC).", "r²SCAN single point (8 atoms, 432 k-points): 12 s on 16 vCPUs (AMD EPYC).", "r²SCAN single point with band energies (8 atoms, 240 k-points, bands at 324 k-points): 14 s on 16 vCPUs (AMD EPYC).", "Together these used 1.7 vCPU-hours."]}}